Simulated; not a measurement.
{"material": "La3In4Ge", "space_group": "I4/mcm (140)", "method": "Plane-wave PAW DFT in our DFT code, on a perfect, fully ordered crystal, which may really be disordered, or stable only at another pressure or temperature. The main method, r²SCAN, relaxed it at 0 K within its space group, and searched its primitive cell for a lower electronic or magnetic state. Its Fermi surface is in r²SCAN, PBEsol, LAK (the meta-GGA of Lebeda, Aschebrock and Kümmel), HSE06 and r²SCAN with spin–orbit coupling, all from that structure and any moments, with no further search. Spin–orbit coupling is left out unless it's named. The interpolated bands were cut into sheets at a row of energies, for a thermal mean at 295 K, and Chambers's formula was summed over the electrons' semiclassical orbits on them, without magnetic breakdown. Except in any section on phonons, the scattering isn't calculated. Every state is assumed to have either the same mean free path λ or the same relaxation time, whose size then cancels from the weak-field Hall coefficient. In r²SCAN, PBEsol, LAK, HSE06 and r²SCAN with spin–orbit coupling the sheets are the program's coarser ones, since the run with the usual ones failed. The Hall tensors for assumed scattering in r²SCAN, PBEsol, LAK, HSE06 and r²SCAN with spin–orbit coupling, at 295 K, and any bands' parts of them, come instead from further runs, in which our own code summed the weak-field limit of Chambers's formula over the sheets' triangles, with no orbits. Those sheets were cut at the usual accuracy.", "definitions": "The Hall tensor R is that of E = (R B) × J, and is negative for electrons. Its mean is a third of its trace. The Hall density is 1/|eR|, from that mean, and counts the carriers only for a single round pocket. ρλ is the resistivity times an equal path, and its mean is that of the mean conductivity. The Hall mobility is the size of the mean R over the mean resistivity, so in an anisotropic metal it mixes directions. It's left out where the anisotropy is extreme, or puts it above the mobility for every choice of axes. The ballistic conductance is per area of the named plane. x lies along a, y in the plane of a and b, and z at right angles to both.", "tests": "Our tests, as shares of a Hall tensor's largest component (or of 0.5e-10 m³/C, if that is more), for assumed scattering: in the main method, finer meshes and sheets moved about 4,000 metals' tensors at 0 K by a median 0.3%, about one in 100 by over 10%, and the worst by 56%. Our own sum over the triangles stands in for the orbits where the usual sheets failed, where ρλ differs over tenfold between directions, or where the tensors at 0 and 295 K lie very far apart. In PBEsol, VASP with BoltzTraP2 repeated 131 cells of up to 8 atoms within a median 2.5% for equal paths and 5% for equal times, though a tenth were over about 20% off, and the worst 73%. The finer settings moved the mean transverse magnetoresistance at 100 T nm by a median 0.3% of itself and up to 20%, where it's over 0.001%. HSE06's k-mesh is twice as coarse as the others', and neither it nor the phonons' meshes were tested.", "lab_check": "Our Hall coefficients missed their lab check, which was fixed beforehand for equal paths. In 15 nonmagnetic compounds at room temperature, two of them silicides and none an aluminide, the main method's differed from the measured ones by a median 59%, with one sign wrong, and 5 of 14 elements' signs were wrong too. For equal times the compounds' differed by 57%, with no sign wrong. With the phonons' own scattering they differed by 39%, with no sign wrong, in the 14 that gave a value. Most of the measurements are of films or were read off figures, and three doubtful ones were left out. Other studies of three of our worst misses, which we looked for only afterwards, differ from those used by up to tenfold and lie nearer to ours, so these figures may overstate our errors up to twofold.", "doubts": ["Some of these results are doubtful; see the notes after them."], "with_the_phonons'_scattering": "Its phonons weren't calculated, so its stability is unchecked too.", "Hall_coefficient_at_295_K_for_assumed_scattering_1e-10_m3_C": {"r²SCAN": {"equal_mean_free_paths": {"field along a": -0.798, "field along c": 7.25, "mean": 1.88}, "equal_relaxation_times": {"field along a": -7.64, "field along c": 13.3, "mean": -0.659}}, "PBEsol": {"equal_mean_free_paths": {"field along a": -2.24, "field along c": 7.69, "mean": 1.07}, "equal_relaxation_times": {"field along a": -6.58, "field along c": 16.0, "mean": 0.961}}, "LAK": {"equal_mean_free_paths": {"field along a": -1.14, "field along c": 5.83, "mean": 1.18}, "equal_relaxation_times": {"field along a": -7.25, "field along c": 10.2, "mean": -1.44}}, "HSE06": {"equal_mean_free_paths": {"field along a": -1.33, "field along c": 2.17, "mean": -0.163}, "equal_relaxation_times": {"field along a": -6.85, "field along c": 3.81, "mean": -3.3}}, "r²SCAN with spin–orbit coupling": {"equal_mean_free_paths": {"field along a": -1.55, "field along c": 4.61, "mean": 0.5}, "equal_relaxation_times": {"field along a": -8.1, "field along c": 10.9, "mean": -1.78}}}, "its_mean_for_equal_paths": {"sign": "The methods disagree on its sign.", "range_across_methods_1e-10_m3_C": 2.04, "as_percent_of_their_mean_size": 210.0, "equal_times_give_the_opposite_sign_in": ["r²SCAN", "LAK", "r²SCAN with spin–orbit coupling"]}, "from_that_mean": {"PBEsol": {"sign": "as of holes", "Hall_density_1e22_per_cm3": 5.83, "Hall_density_per_atom": 1.67, "Hall_mobility_for_each_nm_of_path_cm2_V_s": 0.353}}, "by_band_in_r²SCAN_for_equal_paths": {"about": "The bands near the Fermi level, upwards in energy, but for those with next to no part. Two that a screw axis sticks together on a face of the zone count as one.", "bands": [{"percent_of_the_conductivity": 0.0, "part_of_the_mean_Hall_coefficient_1e-10_m3_C": 0.022}, {"percent_of_the_conductivity": 4.3, "part_of_the_mean_Hall_coefficient_1e-10_m3_C": 2.25}, {"percent_of_the_conductivity": 42.2, "part_of_the_mean_Hall_coefficient_1e-10_m3_C": 13.6}, {"percent_of_the_conductivity": 53.4, "part_of_the_mean_Hall_coefficient_1e-10_m3_C": -14.0}, {"percent_of_the_conductivity": 0.1, "part_of_the_mean_Hall_coefficient_1e-10_m3_C": -0.064}]}, "magnetoresistance": {"about": "The rise of the resistivity in a field, in % and to no finer than 0.001, for equal paths. It depends only on the field times the path. A mean is over fields and currents along x, y and z. These values have no lab check.", "transverse_mean": {"r²SCAN": {"100 T nm": 6.2, "1000 T nm": 110.0}, "PBEsol": {"100 T nm": 5.9, "1000 T nm": 100.0}, "LAK": {"100 T nm": 6.2, "1000 T nm": 110.0}, "HSE06": {"100 T nm": 6.3, "1000 T nm": 110.0}, "r²SCAN with spin–orbit coupling": {"100 T nm": 5.7, "1000 T nm": 110.0}}, "longitudinal_mean": {"r²SCAN": {"100 T nm": 3.5, "1000 T nm": 41.0}, "PBEsol": {"100 T nm": 3.6, "1000 T nm": 40.0}, "LAK": {"100 T nm": 3.6, "1000 T nm": 40.0}, "HSE06": {"100 T nm": 3.6, "1000 T nm": 38.0}, "r²SCAN with spin–orbit coupling": {"100 T nm": 3.2, "1000 T nm": 41.0}}, "in_r²SCAN_at_100_T_nm": {"field along x": {"current along x": 4.2, "current along y": 6.8, "current along z": 5.1}, "field along y": {"current along x": 6.9, "current along y": 4.2, "current along z": 5.1}, "field along z": {"current along x": 6.6, "current along y": 6.6, "current along z": 2.2}}}, "Fermi_surface": {"r²SCAN": {"rho_lambda_1e-16_ohm_m2": {"along a": 30.5, "along c": 28.7, "mean": 29.9}, "mean_speed_1e5_m_s": 3.1, "ballistic_conductance_1e15_S_m2": {"(001)": 0.253, "(100)": 0.248, "(110)": 0.246, "(101)": 0.253, "(111)": 0.246}}, "PBEsol": {"rho_lambda_1e-16_ohm_m2": {"along a": 29.6, "along c": 32.0, "mean": 30.3}, "mean_speed_1e5_m_s": 2.9, "ballistic_conductance_1e15_S_m2": {"(001)": 0.235, "(100)": 0.252, "(110)": 0.25, "(101)": 0.249, "(111)": 0.246}}, "LAK": {"rho_lambda_1e-16_ohm_m2": {"along a": 29.5, "along c": 31.1, "mean": 30.0}, "mean_speed_1e5_m_s": 3.24, "ballistic_conductance_1e15_S_m2": {"(001)": 0.24, "(100)": 0.254, "(110)": 0.25, "(101)": 0.252, "(111)": 0.247}}, "HSE06": {"rho_lambda_1e-16_ohm_m2": {"along a": 28.2, "along c": 34.0, "mean": 29.9}, "mean_speed_1e5_m_s": 3.68, "ballistic_conductance_1e15_S_m2": {"(001)": 0.226, "(100)": 0.262, "(110)": 0.256, "(101)": 0.253, "(111)": 0.25}}, "r²SCAN with spin–orbit coupling": {"rho_lambda_1e-16_ohm_m2": {"along a": 32.6, "along c": 29.8, "mean": 31.6}, "mean_speed_1e5_m_s": 2.93, "ballistic_conductance_1e15_S_m2": {"(001)": 0.243, "(100)": 0.233, "(110)": 0.231, "(101)": 0.24, "(111)": 0.232}}}, "at_0_K": {"Hall_coefficient_1e-10_m3_C": {"r²SCAN": {"equal_mean_free_paths": {"field along a": 0.196, "field along c": 5.0, "mean": 1.8}, "equal_relaxation_times": {"field along a": -7.48, "field along c": 13.4, "mean": -0.511}}}, "largest_change_of_a_component_with_finer_meshes_and_sheets_in_r²SCAN": {"equal_mean_free_paths": {"1e-10_m3_C": 0.045, "percent_of_the_largest_component": 0.9}, "equal_relaxation_times": {"1e-10_m3_C": 0.046, "percent_of_the_largest_component": 0.3}}}, "copper_calculated_likewise": {"Hall_coefficient_at_295_K_1e-10_m3_C": {"with_the_phonons'_scattering": {"r²SCAN": -0.399, "PBEsol": -0.389, "RPBE": -0.477}, "equal_mean_free_paths": {"r²SCAN": -0.357, "PBEsol": -0.358, "LAK": -0.35, "HSE06": -0.375}, "equal_relaxation_times": {"r²SCAN": -0.452, "PBEsol": -0.453, "LAK": -0.444, "HSE06": -0.472}}, "transverse_magnetoresistance_at_100_T_nm_percent": {"r²SCAN": 0.027, "PBEsol": 0.027, "LAK": 0.027, "HSE06": 0.028}}, "structure_in_r²SCAN": {"conventional_cell": {"lengths_A": [8.69, 8.69, 12.1583], "angles_deg": [90.0, 90.0, 90.0]}, "primitive_vectors_A": [[-4.345, 4.345, 6.0791], [4.345, -4.345, 6.0791], [4.345, 4.345, -6.0791]], "fractional_sites": [["La", 0.25, 0.25, 0.0], ["La", 0.75, 0.75, 0.0], ["La", 0.6659, 0.1659, 0.8318], ["La", 0.3341, 0.8341, 0.1682], ["La", 0.1659, 0.3341, 0.5], ["La", 0.8341, 0.6659, 0.5], ["In", 0.9571, 0.4571, 0.7849], ["In", 0.6722, 0.1722, 0.2151], ["In", 0.4571, 0.6722, 0.5], ["In", 0.1722, 0.9571, 0.5], ["In", 0.8278, 0.0429, 0.5], ["In", 0.5429, 0.3278, 0.5], ["In", 0.3278, 0.8278, 0.7849], ["In", 0.0429, 0.5429, 0.2151], ["Ge", 0.0, 0.0, 0.0], ["Ge", 0.5, 0.5, 0.0]]}, "notes_on_the_results": {"doubts": ["In HSE06 the program warned of a possible lower state, with a gap or unpaired spins, though true metals can get that warning too. None was searched for.", "The mean Hall coefficient's sign depends on the scattering: r²SCAN's for equal paths is the opposite of that for equal times, and so may be wrong.", "In r²SCAN its bands' parts of the mean Hall coefficient for equal paths nearly cancel, so unequal scattering could change even its sign.", "In HSE06 the Hall tensor's terms change sharply with energy, which our row of energies may not resolve, so at 295 K it may be 10% off or more."]}, "run_times": ["r²SCAN relaxation of the crystal, with a search for lower electronic states, in our DFT code (16 atoms): 1,259 s on 32 vCPUs (Intel Xeon).", "r²SCAN Fermi sheets at 295 K, with their orbits in a magnetic field, in our DFT code, in which at least one calculation stopped for want of memory: 152 s on 16 vCPUs (AMD EPYC).", "r²SCAN Fermi sheets at 295 K, with their orbits in a magnetic field, in our DFT code (16 atoms): 407 s on 16 vCPUs (Intel Xeon).", "r²SCAN Fermi sheets at 0 K, with their orbits in a magnetic field, in our DFT code, 2 runs (16 atoms): 89 to 139 s each on 16 vCPUs (Intel Xeon).", "PBEsol Fermi sheets at 295 K, with their orbits in a magnetic field, in our DFT code, in which at least one calculation stopped for want of memory: 148 s on 16 vCPUs (AMD EPYC).", "PBEsol Fermi sheets at 295 K, with their orbits in a magnetic field, in our DFT code (16 atoms): 136 s on 16 vCPUs (AMD EPYC).", "LAK Fermi sheets at 295 K, with their orbits in a magnetic field, in our DFT code, in which at least one calculation stopped for want of memory: 211 s on 16 vCPUs (AMD EPYC).", "LAK Fermi sheets at 295 K, with their orbits in a magnetic field, in our DFT code (16 atoms): 325 s on 16 vCPUs (Intel Xeon).", "HSE06 Fermi sheets at 295 K, with their orbits in a magnetic field, in our DFT code, in which at least one calculation stopped for want of memory: 288 s on 16 vCPUs (Intel Xeon).", "HSE06 Fermi sheets at 295 K, with their orbits in a magnetic field, in our DFT code (16 atoms): 127 s on 16 vCPUs (AMD EPYC).", "r²SCAN with spin–orbit coupling Fermi sheets at 295 K, with their orbits in a magnetic field, in our DFT code, in which at least one calculation stopped for want of memory: 508 s on 16 vCPUs (AMD EPYC).", "r²SCAN with spin–orbit coupling Fermi sheets at 295 K, with their orbits in a magnetic field, in our DFT code (16 atoms): 594 s on 16 vCPUs (Intel Xeon).", "r²SCAN Fermi sheets at 295 K, for the sum over their triangles, in our DFT code, in which at least one calculation stopped for want of memory: 86 s on 16 vCPUs (AMD EPYC).", "r²SCAN Fermi sheets at 295 K, for the sum over their triangles, in our DFT code (16 atoms): 367 s on 32 vCPUs (AMD EPYC).", "PBEsol Fermi sheets at 295 K, for the sum over their triangles, in our DFT code, in which at least one calculation stopped for want of memory, 2 runs: 127 to 185 s each on 16 vCPUs (AMD EPYC).", "PBEsol Fermi sheets at 295 K, for the sum over their triangles, in our DFT code, 2 runs (16 atoms): 357 to 1,086 s each on 32 vCPUs (Intel Xeon).", "LAK Fermi sheets at 295 K, for the sum over their triangles, in our DFT code, in which at least one calculation stopped for want of memory, 2 runs: 86 to 102 s each on 16 vCPUs (AMD EPYC).", "LAK Fermi sheets at 295 K, for the sum over their triangles, in our DFT code, 2 runs (16 atoms): 111 to 818 s each on 32 vCPUs (Intel Xeon).", "HSE06 Fermi sheets at 295 K, for the sum over their triangles, in our DFT code, 2 runs (16 atoms): 534 to 1,851 s each on 16 vCPUs (Intel Xeon).", "r²SCAN with spin–orbit coupling Fermi sheets at 295 K, for the sum over their triangles, in our DFT code, in which at least one calculation stopped for want of memory, 2 runs: 255 to 304 s each on 16 vCPUs (AMD EPYC).", "r²SCAN with spin–orbit coupling Fermi sheets at 295 K, for the sum over their triangles, in our DFT code, in which at least one calculation stopped for want of memory, 2 runs: 324 to 327 s each on 32 vCPUs (Intel Xeon).", "r²SCAN with spin–orbit coupling Fermi sheets at 295 K, for the sum over their triangles, in our DFT code, 2 runs (16 atoms): 201 to 1,151 s each on 32 vCPUs (AMD EPYC)."]}